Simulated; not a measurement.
{"formula": "Ba8PtAu3", "space_group": "C222", "property": "relaxed structure and formation energy", "method": {"name": "r²SCAN", "program": "our DFT code", "known_error": "On alloys and other crystals with few anions or none in our tests, it missed measured formation enthalpies by 0.05 eV per atom and volumes by 1.5% on average. Its competing phases and elements may have used any of our builds. Put on one zero, their energies agreed within 0.13 meV per atom in nine of ten, but about one magnetic run in fifty ended in another state."}, "notes": ["A learned potential took the relaxation's first steps, and DFT finished it. No distortion of lower symmetry was looked for, except any that an order of spins or orbitals brings, so the crystal may be unstable against one.", "The values with spin–orbit coupling rest on a further run, with no atom moved. All the others leave it out. In our tests on six compounds, our DFT code and VASP differed by 0.01 eV per atom on average in the coupling's effect on the formation energy.", "The hull is built from a list of measured and predicted phases of these elements, in the same method. Most of those were relaxed by a learned potential and then loosely by DFT, which in a few left the potential's cell as it was.", "In our tests the cohesive energies of 22 transition metals missed by 0.4 eV per atom on average, and a compound carries its elements' errors in proportion.", "The states at the Fermi level are averaged over about 0.1 eV.", "A label such as Ba1 counts that element's sites, in the structure's order.", "The formation energy is relative to bcc Ba, fcc Pt and fcc Au.", "Our list of phases has no other structure of this formula, so none was compared."], "values": {"formation_energy_eV_per_atom": -0.608, "energy_above_hull_meV_per_atom": 0, "cohesive_energy_eV_per_atom": 3.3, "band_gap_eV": 0.0, "states_at_fermi_level_per_eV_per_atom": 0.73, "unenhanced_sommerfeld_coefficient_mJ_per_K2_per_mol_of_atoms": 1.71, "density_g_per_cm3": 5.33, "volume_Å3_per_atom": 48.92, "magnetic_order": "none", "formation_energy_with_spin_orbit_eV_per_atom": -0.595, "band_gap_with_spin_orbit_eV": 0.0, "states_at_fermi_level_with_spin_orbit_per_eV_per_atom": 0.73, "dimensions_of_bonding": 3, "is_polar": false, "nearest_neighbours_Å": {"Ba–Pt": 3.13, "Ba–Au": 3.26}, "neighbours": {"Ba1": "1 Pt at 3.13 Å and 2 Au at 3.30 Å", "Ba2": "3 Au (1 at 3.27 and 2 at 3.29 Å)", "Ba3": "1 Pt at 3.13 Å and 2 Au at 3.26 and 3.27 Å", "Pt": "6 Ba at 3.13 Å [octahedron]", "Au1": "6 Ba (4 at 3.26 and 2 at 3.27 Å) [octahedron, angles 84 to 96°]", "Au2": "6 Ba (2 at 3.27, 2 at 3.29 and 2 at 3.30 Å) [octahedron, angles 83 to 95°]"}, "lowest_mixture_of_other_formulas": [{"formula": "Ba3Au2", "space_group": "R-3", "share_of_atoms": 0.417, "formation_energy_eV_per_atom": -0.657, "structure_is_from": "the Materials Project"}, {"formula": "Ba3Pt", "space_group": "R-3", "share_of_atoms": 0.333, "formation_energy_eV_per_atom": -0.579, "structure_is_from": "our own calculations"}, {"formula": "Ba2Au", "space_group": "Fd-3m", "share_of_atoms": 0.25, "formation_energy_eV_per_atom": -0.562, "structure_is_from": "Alexandria"}], "energy_above_that_mixture_meV_per_atom": -1}, "structure": {"cell": {"a": 9.238, "b": 13.596, "c": 9.347}, "sites": [["Ba", "4g", 0, 0.2303, 0], ["Ba", "4h", 0, 0.2405, 0.5], ["Ba", "8l", 0.2356, 0.0099, 0.2404], ["Pt", "2a", 0, 0, 0], ["Au", "2d", 0, 0, 0.5], ["Au", "4k", 0.25, 0.25, 0.2502]], "relaxed_in": "r²SCAN", "before_relaxation": {"source": "a calculated one from the Alexandria database", "space_group": "C222", "cell": {"a": 9.285, "b": 13.588, "c": 9.429}, "sites": [["Ba", "4g", 0, 0.2322, 0], ["Ba", "4h", 0, 0.2418, 0.5], ["Ba", "8l", 0.2365, 0.0074, 0.2405], ["Pt", "2a", 0, 0, 0], ["Au", "2d", 0, 0, 0.5], ["Au", "4k", 0.25, 0.25, 0.2505]]}}, "notes_on_the_results": {"notes": ["The relaxed crystal is itself among the listed phases, one from Alexandria.", "No lower state came from starting with parallel or opposed spins. The relaxation ended with a net 0.33 μB in its cell of 12 atoms, which counts as only a trace, so the final run had no spin."]}, "run_times": {"relaxation_and_ground_state": ["The learned potential PET-MAD, first guess at the structure, which DFT may not use (12 atoms): 7 s on 4 vCPUs (AMD EPYC).", "Our DFT code, r²SCAN single point, 8 runs (12 atoms): from 26 s (60 k-points, light settings) to 93 s (60 k-points, spin-polarised, light settings) on 4 vCPUs (AMD EPYC), summing to 9.1 min.", "Our DFT code, r²SCAN single point, 3 runs (12 atoms, 60 k-points, spin-polarised, light settings): 25 to 29 s each on 16 vCPUs (AMD EPYC), summing to 82 s.", "Our DFT code, r²SCAN relaxation, 2 runs (12 atoms): 26 s (180 k-points, 3 steps) and 71 s (72 k-points, spin-polarised, 6 steps) on 16 vCPUs (AMD EPYC).", "Our DFT code, r²SCAN single point with band energies (12 atoms, 72 k-points, bands at 76 k-points): 31 s on 16 vCPUs (AMD EPYC).", "Our DFT code, r²SCAN single point with density of states (12 atoms, 45 k-points, 360-point k-mesh for the density of states): 23 s on 16 vCPUs (AMD EPYC).", "Our DFT code, r²SCAN+SOC single point with density of states (12 atoms, 45 k-points, 360-point k-mesh for the density of states): 2.1 min on 16 vCPUs (AMD EPYC).", "Together these used 2.2 vCPU-hours."]}}